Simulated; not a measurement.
{"formula": "K2FeF4", "space_group": "I4/mmm", "property": "altermagnetism and spin splitting", "method": {"name": "r²SCAN+U (U = 2.5 eV on Fe)", "program": "dft", "known_error": "Its classing of a given order agreed with a second analysis for all 137 antiferromagnets in our tests, so it is as sure as the calculated order and structure."}, "notes": ["In the calculated order, spins are opposed in all of the Fe–Fe pairs at 4.18 Å and in none at 5.90 Å. The real crystal's pattern can be another.", "The remaining notes are on the crystal's structure and ground state.", "In our tests on five chlorides and bromides, the gap in r²SCAN with a U was up to 1.5 eV too narrow. We have tested no fluoride, whose gap may be several eV too narrow.", "r²SCAN+U can choose the wrong magnetic order, or give one to a crystal that really has none."], "values": {"is_altermagnet": false, "largest_spin_moment_within_a_sphere_μB": 3.44}, "structure": {"cell": {"a": 4.175, "c": 12.849}, "sites": [["K", "4e", 0, 0, 0.3584], ["Fe", "2a", 0, 0, 0], ["F", "4c", 0, 0.5, 0], ["F", "4e", 0, 0, 0.1565]], "relaxed_in": "r²SCAN+U (U = 2.5 eV on Fe)", "starting_structure": "a calculated one from the Materials Cloud three-dimensional crystals database, as copied in the data set Massive Atomic Diversity"}, "ground_state": {"method": "r²SCAN+U", "program": "dft", "energy_above_hull_meV_per_atom": 0, "magnetic_order": "antiferromagnetic"}, "notes_on_the_results": {"notes": ["It isn't an altermagnet, since a translation takes one spin's atoms to the other's, which makes the two spins' bands the same at every k-point. None of the orders that were searched is one."]}}